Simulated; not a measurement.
{"material": "amorphous SiO₂/largely crystalline HfO₂ with an oxide layer of Mg, at 3.6×10¹⁴ cations/cm²", "family": "thinner and thicker dipole layers between amorphous silica and largely crystalline hafnia", "design": {"dopant": "Mg", "codopant": null, "share": 50, "cations": 4}, "added_cations_1e14_per_cm2": {"Mg": 3.63}, "method": "Learned potentials made this structure. NEP89 quenched the two films, and PET-MAD relaxed them, and then, with every mass set to 25 u, melted the middle of the stack at 5000 K, held it at 3200 K for 4.5 ps, cooled it to 1400 K in 9 ps and then to 100 K, and relaxed it. r²SCAN at 500 eV (PAW, Γ point, dipole correction) then relaxed it for up to 12 steps, towards 0.12 eV/Å. Atoms tagged 0 stayed where the potentials put them, and those tagged 2 moved as one body. The undoped stacks' and crystalline oxides' values were calculated beforehand in the DFT code, with the same PAW files. A threshold shift is the vacuum step of a blank, which is the same stack with a layer of HfO₂, less this stack's. The blank's layer has as many cations as this one. What HSE06 adds to the blank is taken from a blank with eight. No cell was tested for whether bonds still join the silica to the hafnia.", "check_against_measurements": "At this dose the method failed its check. With La, Al and Y, mean shifts from the blank were 0.165 V off, where predicting no shift gives 0.166, though the three came out in the measured order. From the stack with no layer, which wasn't the check's zero, they were 0.05 V off. The measured values were interpolated or scaled from other doses, and the other elements and quantities are unchecked at this one. Measured with Mg alone, in other stacks: −0.2 V (Ritzenthaler et al., ICICDT 2015) and −0.5 V (Sato et al., VLSI Symposium 2008), both at unknown doses.", "limits": "There is no silicon channel, gate metal or fixed charge, and the layer was put at the interface by hand. The potentials have no explicit long-range electrostatics. PET-MAD's energies favour large dipoles more than r²SCAN's do, so it probably exaggerates differences between layers. The slab's free faces can set its gap. The melt's height is fixed by an assumed volume for each oxide, which the added thickness mostly repeats.", "note": "This is one small glass. Its step scatters from glass to glass by 0.6 to 1.2 V, depending on the layer, so only the mean of many is a prediction. A state's shares are as the DFT code divides it among the atoms, and another division would give other shares.", "zero_of_the_shifts": "The blank only adds HfO₂ to HfO₂, which should shift nothing, yet its vacuum step lies 0.21 ± 0.05 V from that of the stack with no layer, for an unknown cause. So the zero of these shifts is unsure by about that much, and those from the blank were mostly more negative than the measured ones.", "threshold_shift_of_all_cells_V": {"mean": -0.235, "standard_error": 0.078, "cells": 127, "mean_from_the_stack_with_no_layer": -0.021}, "r2SCAN": {"vacuum_step_hafnia_less_silica_eV": -2.893, "slab_gap_eV": 2.958, "highest_filled_state_shares": {"O": 0.95, "Si": 0.03, "Hf": 0.0, "Mg": 0.02}, "lowest_empty_state_shares": {"O": 0.4, "Si": 0.0, "Hf": 0.59, "Mg": 0.01}, "threshold_shift_V": 1.221, "largest_force_left_eV_per_angstrom": 0.067, "dopants": {"Mg": {"effective_coordination_number": 3.49, "oxygen_bond_angstrom": 1.975, "share_of_its_oxygens_on_Si": 0.47, "share_of_its_oxygens_on_Hf": 0.8}}, "Si_O_Si_bridges": 42, "oxygens_on_one_Si": 12, "O_O_bonds": 0}, "structure_from_the_learned_potentials": {"cell_angstrom": [10.5, 10.5, 27.0], "elements": "O Si O O O O O O O O O O O Si Si Si O O Si Si O O O O Si Si O Si Si O Si O Si O O O O Si O Si Si O O O Si O O O O O Si O O O O O O O Si O Si O Si O O Si Si Si Si O O O Hf O O Hf Hf O O O O O O O O O O O O Hf O O O Hf O Hf O O O O O O Hf O Hf O O Hf Hf Hf O O Hf O O O Hf Hf O O O O Hf O Hf Hf O Hf O Hf O Hf O O Hf Hf O O O Hf O O O Hf O Mg Mg O Mg O O Mg", "tags": "01100111000100001100110111110001100100111000001010010110000111100011001111121122222111212221111211212221112211212222112211212122112221122211121211111111", "positions_angstrom": [[9.02, 7.674, 6.086], [0.772, 6.768, 12.263], [3.275, 6.341, 10.7], [6.569, 7.898, 8.696], [5.704, 0.952, 7.738], [5.77, 6.284, 10.498], [6.559, 4.639, 13.761], [2.475, 1.887, 9.492], [7.184, 9.766, 6.148], [5.627, 4.313, 5.52], [6.888, 3.154, 7.405], [8.825, 2.178, 11.558], [9.786, 10.264, 6.046], [10.114, 6.482, 6.424], [3.222, 9.884, 6.366], [6.782, 3.162, 5.777], [1.938, 7.801, 12.813], [3.321, 8.827, 14.894], [4.653, 4.762, 6.786], [9.652, 3.538, 6.061], [4.632, 6.286, 12.928], [0.781, 6.679, 10.624], [3.261, 10.345, 7.918], [5.673, 2.636, 9.79], [5.156, 5.294, 14.109], [2.025, 6.134, 9.737], [2.277, 9.863, 10.237], [2.154, 9.048, 13.804], [9.175, 4.836, 8.683], [6.327, 1.685, 5.286], [5.993, 0.391, 6.214], [7.08, 10.29, 9.95], [3.449, 9.877, 11.395], [0.166, 2.249, 5.919], [3.303, 5.57, 6.361], [0.953, 2.934, 11.408], [5.41, 5.811, 7.752], [2.508, 6.942, 6.778], [4.43, 0.616, 11.097], [4.935, 2.146, 11.155], [7.648, 8.926, 9.417], [2.224, 7.022, 8.371], [3.272, 8.268, 6.286], [9.987, 6.098, 8.016], [8.67, 9.215, 6.577], [1.891, 0.118, 5.745], [5.409, 6.302, 15.441], [4.352, 3.371, 7.622], [8.652, 9.887, 12.705], [10.084, 5.055, 5.614], [0.534, 0.724, 6.448], [9.703, 4.287, 10.085], [1.067, 7.062, 6.067], [2.673, 10.213, 12.802], [1.128, 5.41, 12.98], [8.748, 9.251, 8.198], [8.274, 3.358, 5.205], [9.363, 3.619, 7.644], [5.638, 2.512, 8.211], [3.649, 3.15, 11.376], [8.513, 8.284, 12.384], [4.393, 8.536, 11.465], [9.897, 3.423, 11.441], [4.597, 10.316, 5.646], [0.81, 0.624, 8.078], [6.348, 6.304, 8.952], [2.26, 3.161, 10.465], [4.57, 6.904, 11.409], [2.168, 0.381, 8.968], [7.698, 5.417, 8.947], [8.185, 8.103, 10.789], [2.034, 4.503, 9.548], [0.261, 7.862, 16.243], [7.766, 1.898, 14.661], [9.507, 1.453, 17.124], [2.087, 0.927, 21.363], [3.731, 2.745, 16.328], [1.905, 4.051, 16.036], [3.836, 7.326, 21.794], [3.836, 10.133, 21.735], [7.335, 10.135, 21.743], [7.338, 2.076, 21.793], [3.837, 4.884, 21.74], [7.441, 3.85, 18.202], [0.148, 1.677, 14.535], [2.064, 1.55, 16.799], [9.077, 4.93, 19.787], [0.323, 6.467, 17.875], [9.086, 7.652, 19.979], [9.086, 0.93, 21.365], [5.585, 10.178, 19.781], [3.743, 3.694, 18.072], [4.61, 1.016, 16.706], [5.682, 5.042, 17.647], [0.353, 9.236, 17.823], [2.087, 6.178, 21.367], [5.825, 8.735, 16.173], [3.935, 6.189, 17.721], [9.076, 10.179, 19.781], [7.5, 7.713, 13.589], [7.335, 4.886, 21.748], [5.586, 4.93, 19.786], [5.588, 0.929, 21.366], [3.971, 4.267, 14.582], [9.122, 5.242, 17.614], [3.76, 9.04, 17.941], [3.836, 2.074, 21.793], [0.338, 3.515, 20.267], [7.691, 3.152, 13.147], [1.973, 5.272, 17.697], [2.084, 4.926, 19.784], [9.267, 6.617, 15.887], [3.839, 8.764, 20.264], [2.088, 2.4, 19.975], [5.587, 7.651, 19.981], [2.084, 10.175, 19.78], [4.024, 7.702, 16.308], [7.447, 7.576, 15.544], [0.334, 10.134, 21.732], [0.338, 7.326, 21.793], [7.177, 0.894, 17.602], [8.86, 9.169, 15.884], [0.337, 8.763, 20.263], [0.365, 3.899, 18.146], [7.337, 3.52, 20.27], [8.906, 10.166, 17.692], [7.338, 7.328, 21.795], [3.838, 3.515, 20.267], [0.787, 9.23, 14.71], [7.613, 2.524, 16.522], [0.338, 2.075, 21.792], [9.085, 6.18, 21.37], [5.589, 2.402, 19.981], [7.357, 8.951, 18.223], [5.622, 10.118, 17.642], [5.588, 6.179, 21.371], [9.087, 2.403, 19.979], [0.336, 4.884, 21.738], [5.753, 3.489, 16.361], [0.396, 2.56, 16.164], [2.047, 6.758, 15.989], [2.087, 7.649, 19.977], [7.248, 6.242, 17.302], [7.336, 8.769, 20.267], [9.882, 7.48, 12.697], [2.166, 10.388, 17.792], [7.694, 0.636, 11.462], [9.129, 3.88, 16.152], [9.702, 0.033, 14.237], [6.181, 2.129, 12.202], [9.292, 4.238, 12.709], [2.21, 5.154, 14.428]]}, "structure_after_r2SCAN": {"cell_angstrom": [10.5, 10.5, 27.0], "elements": "O Si O O O O O O O O O O O Si Si Si O O Si Si O O O O Si Si O Si Si O Si O Si O O O O Si O Si Si O O O Si O O O O O Si O O O O O O O Si O Si O Si O O Si Si Si Si O O O Hf O O Hf Hf O O O O O O O O O O O O Hf O O O Hf O Hf O O O O O O Hf O Hf O O Hf Hf Hf O O Hf O O O Hf Hf O O O O Hf O Hf Hf O Hf O Hf O Hf O O Hf Hf O O O Hf O O O Hf O Mg Mg O Mg O O Mg", "tags": "01100111000100001100110111110001100100111000001010010110000111100011001111121122222111212221111211212221112211212222112211212122112221122211121211111111", "positions_angstrom": [[9.02, 7.674, 6.086], [0.832, 6.915, 12.219], [3.277, 6.409, 10.716], [6.569, 7.898, 8.696], [5.704, 0.952, 7.738], [5.775, 6.286, 10.495], [6.702, 4.866, 13.585], [2.482, 1.895, 9.481], [7.184, 9.766, 6.148], [5.627, 4.313, 5.52], [6.888, 3.154, 7.405], [8.84, 2.279, 11.465], [9.786, 10.264, 6.046], [10.114, 6.482, 6.424], [3.222, 9.884, 6.366], [6.782, 3.162, 5.777], [2.031, 7.941, 12.765], [3.47, 9.093, 14.761], [4.653, 4.762, 6.786], [9.652, 3.538, 6.061], [4.66, 6.489, 12.911], [0.803, 6.776, 10.594], [3.261, 10.345, 7.918], [5.743, 2.719, 9.78], [5.332, 5.514, 14.019], [2.038, 6.166, 9.737], [2.29, 9.862, 10.22], [2.284, 9.243, 13.68], [9.175, 4.836, 8.683], [6.327, 1.685, 5.286], [5.993, 0.391, 6.214], [7.059, 10.296, 9.926], [3.538, 9.956, 11.276], [0.166, 2.249, 5.919], [3.303, 5.57, 6.361], [1.003, 2.957, 11.399], [5.41, 5.811, 7.752], [2.508, 6.942, 6.778], [4.508, 0.678, 10.926], [4.974, 2.206, 11.109], [7.643, 8.941, 9.39], [2.224, 7.022, 8.371], [3.272, 8.268, 6.286], [9.987, 6.098, 8.016], [8.67, 9.215, 6.577], [1.891, 0.118, 5.745], [5.575, 6.508, 15.356], [4.352, 3.371, 7.622], [8.742, 10.028, 12.578], [10.084, 5.055, 5.614], [0.534, 0.724, 6.448], [9.776, 4.359, 10.075], [1.067, 7.062, 6.067], [2.802, 10.385, 12.674], [1.173, 5.56, 12.946], [8.748, 9.251, 8.198], [8.274, 3.358, 5.205], [9.363, 3.619, 7.644], [5.638, 2.512, 8.211], [3.68, 3.182, 11.349], [8.591, 8.422, 12.307], [4.472, 8.623, 11.363], [9.968, 3.48, 11.41], [4.597, 10.316, 5.646], [0.81, 0.624, 8.078], [6.348, 6.304, 8.952], [2.293, 3.181, 10.438], [4.595, 6.996, 11.348], [2.168, 0.381, 8.968], [7.698, 5.417, 8.947], [8.234, 8.138, 10.748], [2.07, 4.539, 9.557], [0.446, 8.142, 16.095], [7.878, 2.086, 14.551], [9.71, 1.778, 16.93], [2.286, 1.283, 21.146], [3.895, 3.032, 16.109], [2.072, 4.356, 15.825], [4.035, 7.682, 21.578], [4.035, 10.489, 21.519], [7.534, 10.49, 21.526], [7.537, 2.432, 21.577], [4.036, 5.239, 21.524], [7.643, 4.183, 18.0], [0.276, 1.894, 14.321], [2.229, 1.858, 16.566], [9.275, 5.286, 19.57], [0.522, 6.775, 17.704], [9.284, 8.007, 19.763], [9.284, 1.285, 21.149], [5.784, 10.534, 19.565], [3.926, 4.008, 17.852], [4.789, 1.311, 16.515], [5.856, 5.349, 17.424], [0.55, 9.55, 17.648], [2.286, 6.534, 21.151], [5.986, 9.035, 15.984], [4.107, 6.504, 17.574], [9.274, 10.534, 19.565], [7.574, 7.891, 13.514], [7.533, 5.241, 21.532], [5.784, 5.285, 19.57], [5.786, 1.284, 21.15], [4.156, 4.467, 14.459], [9.323, 5.538, 17.406], [3.96, 9.362, 17.762], [4.035, 2.43, 21.576], [0.536, 3.87, 20.051], [7.727, 3.284, 13.015], [2.165, 5.564, 17.483], [2.283, 5.281, 19.568], [9.456, 6.911, 15.736], [4.037, 9.119, 20.048], [2.286, 2.755, 19.759], [5.786, 8.007, 19.765], [2.283, 10.53, 19.563], [4.212, 7.998, 16.163], [7.637, 7.891, 15.464], [0.533, 10.489, 21.516], [0.536, 7.682, 21.576], [7.38, 1.21, 17.461], [9.048, 9.467, 15.702], [0.536, 9.118, 20.047], [0.547, 4.215, 17.94], [7.535, 3.875, 20.054], [9.113, 10.498, 17.486], [7.537, 7.683, 21.579], [4.036, 3.87, 20.05], [0.938, 9.494, 14.573], [7.806, 2.823, 16.367], [0.537, 2.43, 21.576], [9.284, 6.536, 21.154], [5.788, 2.757, 19.765], [7.565, 9.26, 17.996], [5.817, 10.441, 17.431], [5.786, 6.535, 21.154], [9.286, 2.758, 19.762], [0.534, 5.24, 21.522], [5.948, 3.763, 16.194], [0.56, 2.865, 15.883], [2.24, 7.042, 15.821], [2.285, 8.004, 19.761], [7.437, 6.558, 17.15], [7.535, 9.124, 20.051], [9.975, 7.666, 12.673], [2.361, 10.708, 17.566], [7.722, 0.73, 11.356], [9.308, 4.176, 15.94], [9.838, 0.244, 14.039], [6.18, 2.19, 12.194], [9.39, 4.292, 12.684], [2.458, 5.499, 14.248]]}, "run_times": ["melt and quench of 2 cells with the learned potential PET-MAD, 64 runs (152 atoms): 2,771 to 5,399 s each on 4 vCPUs (AMD EPYC, Intel Xeon).", "r²SCAN relaxation, 128 runs (152 atoms): 72 to 537 s each on 16 vCPUs (AMD EPYC, Intel Xeon).", "HSE06 single point, 4 runs (152 atoms): 340 to 747 s each on 16 vCPUs (AMD EPYC, Intel Xeon)."]}